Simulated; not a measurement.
{"formula": "Rb6IF12", "space_group": "R-3", "property": "magnetic ground state among collinear orders", "method": {"name": "r²SCAN", "program": "dft", "known_error": "On insulators without a U in our tests, it told rightly whether a magnet has a net moment or is an antiferromagnet in 124 of 135, missed measured ordered moments by 0.4 μB on average, and gave an order to 9 of 22 that really have none. Its competing phases and elements may have used any of our builds. Put on one zero, their energies agreed within 0.13 meV per atom in nine of ten, but about one magnetic run in fifty ended in another state."}, "notes": ["The moments are spins alone, and a site's is that within a sphere whose radius is about 0.4 of its atom's shortest bond.", "A label such as F1 counts that element's sites, in the structure's order.", "The values with spin–orbit coupling rest on a further run, with no atom moved and the spins started along c. All the others leave it out."], "caution": "Some of these results are doubtful; see the notes after them.", "values": {"magnetic_order": "ferromagnetic", "kind_of_order_is_decided_in_this_method": false, "net_moment_μB_per_formula_unit": 1.0, "magnetisation_T": 0.025, "site_moments_μB": {"F1": 0.16}, "with_spin_orbit": {"sizes_of_spin_moments_μB": {"F": {"from": 0.0, "to": 0.16}}, "net_spin_moment_μB_per_formula_unit": 1.0}, "without_it_on_the_same_k_points": {"sizes_of_spin_moments_μB": {"F": {"from": 0.0, "to": 0.16}}, "net_spin_moment_μB_per_formula_unit": 1.0}, "list_of_orders": [{"order": "parallel spins", "energy_meV_per_magnetic_atom": 0}, {"order": "spins opposed in none of the F1–F1 pairs at 3.47 Å and all at 3.50 Å", "energy_meV_per_magnetic_atom": 0.1}, {"order": "spins opposed in all of the F1–F1 pairs at 3.47 Å and 1/3 at 3.50 Å (0.2 μB on only 1/3 of the F)", "energy_meV_per_magnetic_atom": 6.5}, {"order": "no moments", "energy_meV_per_magnetic_atom": 26}]}, "structure": {"cell": {"a": 12.046, "c": 11.197}, "sites": [["Rb", "18f", 0.026, 0.2361, 0.6402], ["I", "3a", 0, 0, 0], ["F", "18f", 0.0196, 0.226, 0.3958], ["F", "18f", 0.0226, 0.1466, 0.8987]], "relaxed_in": "r²SCAN", "starting_structure": "a calculated one from the Alexandria database"}, "ground_state": {"method": "r²SCAN", "program": "dft", "energy_above_hull_meV_per_atom": 112}, "notes_on_the_results": {"notes": ["By their coarse meshes of k-points, the list's energies can be several meV off.", "The magnetic order is undecided, since the lowest states are too close to rank with confidence. One of them has opposed spins and no net moment, and the values are for another.", "This is the lowest state found from 12 collinear starts. The list's distances and energies, per magnetic atom, are from rougher runs with fewer k-points, on the structure relaxed from parallel spins. With the full k-points, and relaxed only where that promised a gain, the best other state lies 0.1 meV per magnetic atom higher. The atoms that count as magnetic here are half of the F.", "In r²SCAN, a gap as narrow as this crystal's is often half the real one, or less."]}}